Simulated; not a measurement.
{"formula": "YAu4Ga2Al", "space_group": "R-3m", "property": "Mössbauer parameters", "of": {"nucleus": "197Au"}, "method": {"name": "r²SCAN", "program": "dft", "known_error": "Those of linear gold(I) were 11 to 38% too small, and those of square-planar gold(III) up to 1.9 mm/s off, most of all where the measured one is near zero."}, "notes": ["Spin–orbit coupling is left out, which can move the gradients at and beside Au. In our tests it moved some heavy elements' by next to nothing, and Bi's in Bi₂Se₃ by over half.", "The line was fitted to shifts from −1.47 to +2.45 mm/s, so one outside that range may be further off."], "caution": "Some of these results are doubtful; see the notes after them.", "values": {"sites": {"Au1": {"isomer_shift_mm_per_s": null, "quadrupole_splitting_mm_per_s": 0.11, "Vzz_1e21_V_per_m2": 1.04, "asymmetry": 0, "Vzz_axis": "along c"}, "Au2": {"isomer_shift_mm_per_s": null, "quadrupole_splitting_mm_per_s": 1.63, "Vzz_1e21_V_per_m2": 15.4, "asymmetry": 0, "Vzz_axis": "along c (towards a neighbouring Al)"}}}, "structure": {"cell": {"a": 4.432, "c": 26.17}, "sites": [["Y", "3a", 0, 0, 0], ["Au", "6c", 0, 0, 0.1368], ["Au", "6c", 0, 0, 0.3987], ["Ga", "6c", 0, 0, 0.2587], ["Al", "3b", 0, 0, 0.5]], "relaxed_in": "r²SCAN", "starting_structure": "a calculated one from the Alexandria database"}, "ground_state": {"method": "r²SCAN", "program": "dft", "energy_above_hull_meV_per_atom": 77, "magnetic_order": "none"}, "notes_on_the_results": {"notes": ["The parameters are for atoms at rest. Velocities are for the γ ray of 77.3 keV. The splitting has the sign of eQVzz, for the ground level's tabulated quadrupole moment Q of +547 mb (Stone, IAEA, INDC(NDS)-0833, 2021). A site's number counts its element's sites in the structure's order.", "At Au1 the isomer shift comes out as +1.94 mm/s.", "At Au1, a coarser mesh of k-points changes the quadrupole splitting by 0.01 mm/s.", "At Au2 the isomer shift comes out as +5.16 mm/s.", "By Löwdin's projections in the DFT code, Au1's d orbitals hold 9.64 electrons, and dxy + dx²−y² − (dxz + dyz)/2 − dz² is −0.04, with z along the axis of Vzz; Au2's d orbitals hold 9.57 electrons, and dxy + dx²−y² − (dxz + dyz)/2 − dz² is −0.01, with z along the axis of Vzz. These counts move charge from anions to cations, so they compare only between sites with like neighbours, and to about 0.03 electron. A positive imbalance makes Vzz more positive, but uneven p orbitals, which aren't counted, often outweigh it.", "The isomer shift is against a source in Pt, from the density at the nucleus by a straight line that is fitted to the measured shifts of 12 sites. It misses those by nearly a fifth of their range, so the shift isn't given as a value."]}, "run_times": {"this_property": ["r²SCAN single point with electric field gradients (8 atoms, 3,200 k-points): 78 s on 4 vCPUs (Intel Xeon).", "r²SCAN single point with electric field gradients on a coarser k-mesh as a check (8 atoms, 1,372 k-points): 52 s on 4 vCPUs (Intel Xeon).", "r²SCAN single point (8 atoms, 722 k-points): 27 s on 4 vCPUs (AMD EPYC).", "Together these used 10 vCPU-minutes."]}}